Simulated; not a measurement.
{"formula": "Cs3CuCl5", "space_group": "I422", "property": "electric field gradients and quadrupole couplings", "method": {"name": "r²SCAN+U+rVV10 (U = 3 eV on Cu)", "program": "dft", "known_error": "In our tests on 74 crystals, none a known magnet or with a U, 83 quadrupole couplings lay typically 10% from the measured ones, but small ones can be far off, and in four salts with nearly degenerate d orbitals Fe's Mössbauer splittings were mostly 1.6 to 3 times too large."}, "notes": ["The gradients are for atoms at rest. Vzz is the tensor's principal value of largest size. A coupling is the size of eQVzz/h, for the isotope's tabulated quadrupole moment Q (Stone, IAEA, INDC(NDS)-0833, 2021). A site's number counts its element's sites in the structure's order.", "The gradients are those of the magnetic state, whose order, uneven filling of the orbitals or slight distortion can give a site a gradient or an asymmetry that the structure's symmetry forbids. Where it makes a site's atoms differ, the largest is given. An NQR line leaves out the hyperfine field of that order, which would split it.", "The remaining notes are on the crystal's structure and ground state.", "In our tests on five chlorides and bromides, the gap in r²SCAN with a U was up to 1.5 eV too narrow.", "r²SCAN+U+rVV10 can choose the wrong magnetic order, or give one to a crystal that really has none.", "With a U, an order of the d orbitals can distort a crystal far more than it really does."], "caution": "The crystal's structure or ground state is in some doubt; see the notes after the results.", "values": {"sites": {"Cs1": {"Vzz_1e21_V_per_m2": -7.8, "asymmetry": 0.0, "isotope": "133Cs", "quadrupole_coupling_size_MHz": 0.647, "highest_NQR_line_MHz": 0.139}, "Cs2": {"Vzz_1e21_V_per_m2": 1.61, "asymmetry": 0.0, "isotope": "133Cs", "quadrupole_coupling_size_MHz": 0.133, "highest_NQR_line_MHz": 0.029}, "Cs3": {"Vzz_1e21_V_per_m2": -7.56, "asymmetry": 0.04, "isotope": "133Cs", "quadrupole_coupling_size_MHz": 0.627, "highest_NQR_line_MHz": 0.134}, "Cu": {"Vzz_1e21_V_per_m2": -21.0, "asymmetry": 0.02, "Vzz_axis": "at right angles to c", "isotope": "63Cu", "quadrupole_coupling_size_MHz": 111, "highest_NQR_line_MHz": 55.7}, "Cl1": {"Vzz_1e21_V_per_m2": 0.77, "asymmetry": 0.0, "isotope": "35Cl", "quadrupole_coupling_size_MHz": 1.52, "highest_NQR_line_MHz": 0.761}, "Cl2": {"Vzz_1e21_V_per_m2": 11.2, "asymmetry": 0.22, "isotope": "35Cl", "quadrupole_coupling_size_MHz": 22.1, "highest_NQR_line_MHz": 11.1}}}, "structure": {"cell": {"a": 9.043, "c": 14.68}, "sites": [["Cs", "2a", 0, 0, 0], ["Cs", "2b", 0, 0, 0.5], ["Cs", "8j", 0.1643, 0.6643, 0.25], ["Cu", "4c", 0, 0.5, 0], ["Cl", "4e", 0, 0, 0.2381], ["Cl", "16k", 0.1225, 0.3489, 0.4053]], "relaxed_in": "r²SCAN+U+rVV10 (U = 3 eV on Cu)", "starting_structure": "a calculated one from the Alexandria database"}, "ground_state": {"method": "r²SCAN+U+rVV10", "program": "dft", "energy_above_hull_meV_per_atom": 22, "magnetic_order": "ferromagnetic", "kind_of_order_is_decided_in_this_method": false}, "notes_on_the_results": {"notes": ["Among the atoms of Cu, Vzz lies along 2 different directions.", "By Löwdin's projections, Cu's d orbitals hold 9.36 electrons, and dxy + dx²−y² − (dxz + dyz)/2 − dz² is −0.59, with z along the axis of Vzz. These counts move charge from anions to cations, so they compare only between sites with like neighbours, and to about 0.03 electron. A positive imbalance makes Vzz more positive, but uneven p orbitals, which aren't counted, often outweigh it.", "The remaining notes are on the crystal's structure and ground state.", "The crystal's relaxation began in space group I4/mcm with 18 atoms in the primitive cell, and didn't keep that symmetry.", "The magnetic order is undecided, since the lowest states are too close to rank with confidence.", "The electrons with a U may settle in several states, and this is the lowest that a search found in this cell."]}, "run_times": {"this_property": ["r²SCAN+U+rVV10 single point with electric field gradients (18 atoms, 4×4×4 k-mesh, spin-polarised): 31 s on 16 vCPUs (AMD EPYC).", "r²SCAN+U+rVV10 single point (18 atoms, 4×4×4 k-mesh, spin-polarised): 85 s on 16 vCPUs (Intel Xeon).", "Together these used 31 vCPU-minutes."]}}